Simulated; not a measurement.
{"formula": "UO2Cl2", "space_group": "Pnma", "property": "point defect", "of": {"defect": "V on U's site"}, "method": {"name": "HSE06 supercell at one k-point, with the atoms held where r²SCAN left them after a search in PBEsol, and corrected for its size", "program": "VASP 6.6.1, with our DFT code for the band gap and the permittivities, and pydefect 0.10.1 for the correction", "known_error": "Twelve levels of V to Ni in five semiconductors, none an oxide or halide, lay 0.2 eV too near the valence band on average and up to 0.75."}, "notes": ["Charges from +1 to −2 were calculated, in a supercell of 60 atoms whose images lie 10.3 Å apart. There, at one mean-value k-point, away from Γ, VASP relaxed 17 defect structures with PBEsol, and then, with r²SCAN, the best at each charge that the defect held. A relaxation stops, often at its first step in the second functional, once it is predicted to gain under 4 meV more in the first or 8 meV in the second, and that gain is counted. One that runs out of steps may have up to 50 meV left. The size correction (after Kumagai and Oba) uses a static permittivity of 5.3 to 14.3 by axis.", "Where V has a partly filled d or f shell, its levels are less sure, since its structures and spins come from semilocal functionals, and a hybrid too can misplace such a shell. Much of the conduction-band bottom lies on U, whose 5f levels r²SCAN misplaces, so the defect's levels are less sure than usual.", "This V has no valence electron left to give once the defect's charge is −1, so at +1 the further holes are on the host's atoms. Only the nearest neighbours are listed, so longer bonds may be left out.", "The remaining notes are on the crystal's structure and ground state.", "Where empty 5f levels set the gap, that in r²SCAN can be far narrower than a hybrid functional's, and we haven't tested it against measurement.", "With spin–orbit coupling a gap in r²SCAN is usually too narrow, so it needn't be nearer the real one than the gap without."], "caution": "Some of these results are doubtful; see the notes after them.", "values": {"host_band_gap_eV": 3.43, "stable_charges": [1, 0, -1], "transition_levels": [{"charges": "+1/0", "above_valence_band_eV": 1.68, "below_conduction_band_eV": 1.75}, {"charges": "0/-1", "above_valence_band_eV": 1.77, "below_conduction_band_eV": 1.66}]}, "structure": {"cell": {"a": 5.792, "b": 8.471, "c": 8.79}, "sites": [["U", "4c", 0.0665, 0.25, 0.0699], ["O", "4c", 0.2999, 0.25, 0.9449], ["O", "4c", 0.3334, 0.25, 0.2908], ["Cl", "8d", 0.1824, 0.558, 0.1256]], "relaxed_in": "r²SCAN", "starting_structure": "a measured one from the Crystallography Open Database"}, "ground_state": {"method": "r²SCAN", "program": "our DFT code", "energy_above_hull_meV_per_atom": 0, "magnetic_order": "none"}, "notes_on_the_results": {"notes": ["VASP then ran HSE06 on three of the defect's structures and on the perfect cell, with the atoms held. Those are the states that were stable in r²SCAN or might become so, with any other spin that lay lowest in PBEsol but that neither of the two could hold, and the hybrid hasn't tested any other charge. The valence-band top is the perfect cell's highest level, moved by r²SCAN's step from its k-point to the true top, and the gap of 3.4 eV is HSE06's by our DFT code. These values leave out spin–orbit coupling, which narrows the ground state's gap by 0.34 eV.", "As the Fermi level rises through the gap, the defect's charge goes from +1 to 0, then −1. (+1/0) lies 1.68 eV above the valence-band top and 1.75 eV below the conduction-band bottom. (0/−1) lies 1.77 eV above the valence-band top and 1.66 eV below the conduction-band bottom.", "Counting from the valence-band top, the study from r²SCAN's energies, in the same gap, has (+1/0) at 1.38 eV; (0/−1) at 1.59 eV.", "At a charge of −1, it has 2 O at 1.59 to 1.69 Å, where U had 2 O at 1.74 to 1.82 Å, and lies 0.9 Å off the site, and one O atom has moved 1.0 Å towards the defect's site. At a charge of 0, with one unpaired electron and 93% of the atoms' spin on two Cl, it has 3 O at 1.59 to 2.09 Å and 1 Cl at 2.28 Å, where U had 2 O at 1.74 to 1.82 Å, and lies 1.0 Å off the site, and one O atom has moved 0.9 Å towards the defect's site. At a charge of +1, it has 3 O at 1.59 to 2.07 Å and 1 Cl at 2.25 Å, where U had 2 O at 1.74 to 1.82 Å, and lies 1.0 Å off the site, and one O atom has moved 0.9 Å towards the defect's site, and two Cl have formed a bond of 1.97 Å.", "At a charge of −1, HSE06 leaves a force of 1.5 eV/Å, net of any in the perfect cell, on an atom, so that state might gain up to some tenths of an eV by relaxing.", "The charge 0 is stable by only 0.05 eV, which is within this method's error, so it may not be stable at all. HSE06 often makes so wide a gap too narrow, by a few tenths of an eV or, in the widest, by over 2 eV, so levels may lie further from one edge or both than is given, and one just inside the true gap may be missed."]}, "run_times": {"this_property": ["Our DFT code, r²SCAN single point (20 atoms, 24 k-points): 41 s on 4 vCPUs (AMD EPYC).", "Our DFT code, HSE06 single point with band energies (20 atoms, 36 k-points, bands at 3 k-points): 5.5 min on 16 vCPUs (Intel Xeon).", "Our DFT code, r²SCAN single point with band energies (20 atoms, 54 k-points, bands at 4 k-points): 10 s on 4 vCPUs (AMD EPYC).", "Our DFT code, r²SCAN DFPT Γ-point phonons, permittivity and Born charges with their ground state (20 atoms, 54 k-points, 96-point k-mesh for the field's response in a reduced basis): 18 min on 16 vCPUs (Intel Xeon).", "pydefect, finite-size charge corrections, 17 runs: 2 to 3 s each on 4 vCPUs, summing to 43 s.", "Its runs, timed or not, include those on the perfect crystal, and the semilocal search for the defect's structures."]}}